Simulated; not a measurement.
{"formula": "Mg3ReN4", "space_group": "Pmn2_1", "property": "Bader charges", "method": {"name": "r²SCAN, with Bader's analysis of the density", "program": "our DFT code", "known_error": "In our tests on over 100 crystals, our DFT code's and VASP's mean charges of an element differed by 0.01 e in the median, and by about 0.3 e at most, in perchlorates, where our DFT code's match a calculation with all the electrons."}, "notes": ["A Bader charge is not an oxidation state: in a salt it's usually smaller, and in an alloy it also counts how the atoms share the space.", "Our own script averages the atoms' charges, and gives any maximum of the density on a bond between two like atoms of a non-metal or metalloid to those atoms.", "The values leave out spin–orbit coupling.", "The remaining notes are on the crystal's structure and ground state.", "The magnetic orders were compared without spin–orbit coupling, which is strong on Re, and can change which is lowest.", "r²SCAN can choose the wrong magnetic order, or give one to a crystal that really has none."], "caution": "The crystal's structure or ground state is in some doubt; see the notes after the results.", "values": {"mean_charges_e": {"Mg": 1.7, "Re": 2.11, "N": -1.8}, "mean_basin_volumes_Å3": {"Mg": 5.4, "Re": 13.2, "N": 18.4}}, "structure": {"cell": {"a": 6.751, "b": 5.786, "c": 5.269}, "sites": [["Mg", "2a", 0, 0.1558, 0], ["Mg", "4b", 0.2475, 0.3343, 0.4983], ["Re", "2a", 0, 0.8303, 0.4915], ["N", "2a", 0, 0.1379, 0.5989], ["N", "2a", 0, 0.8176, 0.1393], ["N", "4b", 0.2313, 0.6835, 0.5984]], "relaxed_in": "r²SCAN", "starting_structure": "a calculated one from the Open Quantum Materials Database"}, "ground_state": {"method": "r²SCAN", "program": "our DFT code", "energy_above_hull_meV_per_atom": 16, "magnetic_order": "ferromagnetic"}, "notes_on_the_results": {"notes": ["The remaining notes are on the crystal's structure and ground state.", "Calculated moments can open a gap as narrow as this crystal's in one that is really a metal, as r²SCAN's do in TaSe₂, though a real gap may also be wider."]}, "run_times": {"this_property": ["Our DFT code, r²SCAN single point with Bader charges (16 atoms, 480 k-points, spin-polarised): 71 s on 16 vCPUs (Intel Xeon)."]}}